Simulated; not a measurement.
{"formula": "Cd3BeS4", "space_group": "P-43m", "property": "lattice thermal conductivity", "of": {"temperature_K": 600}, "method": {"name": "the phonons' Boltzmann equation with three-phonon, four-phonon and isotope scattering, and wave-like tunnelling between branches, on forces from r²SCAN", "program": "The DFT code, phono3py 4.13 and FourPhonon 1.3, with our own scripts for the force constants", "known_error": "In our test of r²SCAN near 300 K on 44 crystals that are bonded in three dimensions, it lay typically 13% above single crystals' measured values and 50% above polycrystals', and one in ten was off by a factor of 2."}, "notes": ["Cd and Be are ordered here on sites with like surroundings, over which a real sample may mix them at random. The conductivity is the ordered model's. Scattering by disorder is left out, so the disordered alloy's may be several times lower, above all where it mixes unlike masses.", "The conductivity is a mean over directions, for the perfect lattice as it is at 0 K, whether or not that survives to this temperature.", "The force constants were fitted to the forces in 78 randomly displaced supercells, with Born charges found by perturbation theory with r²SCAN.", "The strongest bonds set the cubic forces' share, which says little of a loosely held atom.", "The carriers' medians are weighted by the heat that each mode carries, and that of the free path needn't be the product of the other two. These medians follow whichever modes still carry the heat, so more scattering can raise them.", "Branches are counted from the lowest at each wavevector.", "The phonons' mesh has 1,331 wavevectors, and a listed mode's share of the heat is that of all its equivalent wavevectors together. The modes nearest Γ also stand for the longer waves that the mesh misses, so their shares, and those of the lowest frequencies, depend on the mesh. The four-phonon rates are sampled at random, so the lifetime and share of a mode that is scattered mostly that way can be far off.", "Tunnelling between branches is in the conductivity, and is left out of the shares of the heat and of the medians.", "Wavevectors q are in the reciprocal axes of the conventional cell.", "The remaining notes are on the crystal's structure and ground state.", "The gap in r²SCAN is typically 20 to 30% too narrow, by our tests."], "structure": {"cell": {"a": 5.616}, "sites": [["Cd", "3c", 0, 0.5, 0.5], ["Be", "1a", 0, 0, 0], ["S", "4e", 0.2216, 0.2216, 0.2216]], "relaxed_in": "r²SCAN", "starting_structure": "a calculated one from the Alexandria database"}, "values": {"conductivity_W_per_m_K": 3.3, "isotopically_pure_conductivity_W_per_m_K": 3.4, "conductivity_in_100_nm_grains_W_per_m_K": 2.0, "frequency_below_which_heat_is_carried_in_100_nm_grains_cm-1": {"50%": 50, "90%": 91}, "percent_of_heat_by_the_lowest_three_branches_in_100_nm_grains": 63, "lattice_thermal_diffusivity_mm2_per_s": 1.8, "isochoric_heat_capacity_MJ_per_m3_K": 1.81, "heat_carriers": {"median_free_path_nm": 50, "median_speed_km_per_s": 2.1, "median_lifetime_ps": 16, "percent_of_heat_capacity_that_carries_half_the_heat": 0.46}, "frequency_below_which_heat_is_carried_cm-1": {"50%": 36, "90%": 84}, "percent_of_heat_by_frequency_cm-1": {"0 to 20": 24, "20 to 30": 19, "30 to 40": 13, "40 to 50": 11, "50 to 60": 9, "60 to 70": 6, "70 to 80": 6, "80 to 90": 6, "90 to 100": 3, "over 100": 4}, "percent_of_heat_by_branch": {"1": 30, "2": 25, "3": 21, "4": 3, "5": 2, "6": 9, "7 to 24": 9}, "modes_that_carry_the_most_heat": [{"branch": 3, "at": "q = (1/11, 0, 0)", "equivalent_wavevectors": 6, "frequency_cm-1": 24, "speed_km_per_s": 4.3, "lifetime_ps": 71, "percent_of_heat": 8.2}, {"branch": 2, "at": "q = (1/11, 0, 0)", "equivalent_wavevectors": 6, "frequency_cm-1": 14, "speed_km_per_s": 2.5, "lifetime_ps": 200, "percent_of_heat": 7.7}, {"branch": 1, "at": "q = (1/11, 0, 0)", "equivalent_wavevectors": 6, "frequency_cm-1": 14, "speed_km_per_s": 2.5, "lifetime_ps": 200, "percent_of_heat": 7.7}, {"branch": 1, "at": "q = (1/11, 1/11, 0)", "equivalent_wavevectors": 12, "frequency_cm-1": 14, "speed_km_per_s": 1.8, "lifetime_ps": 150, "percent_of_heat": 4.9}, {"branch": 3, "at": "q = (1/11, 1/11, 0)", "equivalent_wavevectors": 12, "frequency_cm-1": 36, "speed_km_per_s": 4.4, "lifetime_ps": 23, "percent_of_heat": 4.8}, {"branch": 3, "at": "q = (2/11, 1/11, 0)", "equivalent_wavevectors": 24, "frequency_cm-1": 53, "speed_km_per_s": 3.7, "lifetime_ps": 17, "percent_of_heat": 3.8}, {"branch": 1, "at": "q = (2/11, 1/11, 0)", "equivalent_wavevectors": 24, "frequency_cm-1": 25, "speed_km_per_s": 2.3, "lifetime_ps": 34, "percent_of_heat": 3.0}, {"branch": 2, "at": "q = (1/11, 1/11, 0)", "equivalent_wavevectors": 12, "frequency_cm-1": 22, "speed_km_per_s": 2.7, "lifetime_ps": 29, "percent_of_heat": 2.3}], "heat_capacity_weighted_anharmonic_linewidth_percent_of_frequency": 3.5, "cubic_forces_at_classical_thermal_displacements_percent_of_harmonic": 29, "four_phonon_percent_of_heat_carrying_phonons_scattering": 24, "tunnelling_percent_of_conductivity": 5}, "ground_state": {"method": "r²SCAN", "program": "dft", "energy_above_hull_meV_per_atom": 51, "magnetic_order": "none"}, "notes_on_the_results": {"notes": ["The conductivity would be 40% higher without four-phonon scattering, and unchanged in the relaxation-time approximation.", "Our own correction for the longest sound waves, which phono3py's mesh samples poorly, gives 15% of the conductivity.", "The grains' walls are taken to scatter every phonon. The conductivity in grains includes 0.18 W/(m K) of tunnelling, which was calculated again with the walls' scattering added to the modes' widths.", "Tunnelling isn't calculated again for the mean values without four-phonon scattering and with one isotope of each element, but is held at 0.18 W/(m K).", "By the fitted force constants, the lowest optical mode at Γ is 57 cm⁻¹, with 86% of its kinetic energy on Cd and 14% on S; and the lowest mode of the waves that double the cell, at R, is 44 cm⁻¹, with 83% of its kinetic energy on Cd and 17% on S. A mode can be low because its atoms are heavy, so these shares needn't show which atom is held most loosely.", "A separate calculation of its harmonic spectrum, by frozen waves, found no imaginary mode at its own wavevectors."]}, "run_times": {"this_property": ["Drawing of randomly displaced supercells: 1 s on 4 vCPUs (AMD EPYC).", "r²SCAN single point, 26 runs: from 7 s (24 atoms, 24 k-points) to 15 s (40 atoms, 16 k-points) on 16 vCPUs, summing to 4.5 min.", "r²SCAN single point, 56 runs: from 10 s (24 atoms, 2×2×2 k-mesh) to 27 s (32 atoms, 12 k-points) on 4 vCPUs (AMD EPYC), summing to 16 min.", "r²SCAN DFPT permittivity and Born charges with their ground state (8 atoms, 5×5×5 k-mesh, further k-points of its own for the field's response): 25 s on 4 vCPUs (AMD EPYC).", "phono3py and FourPhonon, phonon Boltzmann transport with three-phonon scattering and randomly sampled four-phonon processes, after a fit of force constants to given forces (8 atoms, 1,331 three-phonon q-points): 68 s on 16 vCPUs (AMD EPYC).", "Together these used 2.6 vCPU-hours."]}}